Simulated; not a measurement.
{"formula": "Y3AsSe2", "space_group": "P-3m1", "property": "band gap", "method": {"name": "HSE06, without phonons or spin–orbit coupling", "program": "dft", "known_error": "In our tests HSE06 closed several narrow gaps, of up to 0.3 eV, and an optical one of 0.75 eV. A zero can also be false where the real crystal has a lower symmetry."}, "notes": ["The calculation keeps the crystal's symmetry, so it could miss a gap that needs orbitals or charges to order, or atoms to pair."], "caution": "The crystal's structure or ground state is in some doubt; see the notes after the results.", "structure": {"cell": {"a": 4.089, "c": 10.025}, "sites": [["Y", "1a", 0, 0, 0], ["Y", "2d", "1/3", "2/3", 0.3407], ["As", "1b", 0, 0, 0.5], ["Se", "2d", "1/3", "2/3", 0.834]], "relaxed_in": "r²SCAN", "starting_structure": "a calculated one from the Open Quantum Materials Database"}, "values": {"band_gap_eV": 0.0}, "ground_state": {"method": "r²SCAN", "program": "dft", "energy_above_hull_meV_per_atom": 14, "band_gap_eV": 0.0, "magnetic_order": "none"}, "notes_on_the_results": {"notes": ["The remaining notes are on the crystal's structure and ground state.", "The crystal lies 14 meV per atom above another structure of this formula, one from Alexandria in space group Immm."]}, "run_times": {"this_property": ["HSE06 single point with band energies (6 atoms, 144 k-points, bands at 8 k-points): 24 s on 16 vCPUs (AMD EPYC)."]}}